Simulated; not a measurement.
{"formula": "GeAs4Se7", "space_group": "P-3m1", "property": "relaxed structure and formation energy", "method": {"name": "r²SCAN+rVV10", "program": "dft", "known_error": "On layered crystals in our tests, it missed measured formation enthalpies by 0.08 eV per atom and volumes by 1.9% on average. Its competing phases and elements may have used one too. Put on one zero, their energies agreed within 0.13 meV per atom in nine of ten, but about one magnetic run in fifty ended in another state."}, "notes": ["A learned potential took the relaxation's first steps, and DFT finished it. No distortion of lower symmetry was looked for, except any that an order of spins or orbitals brings, so the crystal may be unstable against one.", "The hull is built from a list of measured and predicted phases of these elements, in the same method. Most of those were relaxed by a learned potential and then loosely by DFT, which in a few left the potential's cell as it was.", "A label such as As1 counts that element's sites, in the structure's order.", "The formation energy is relative to diamond Ge, grey As and trigonal Se.", "Our list of phases has no other structure of this formula, so none was compared."], "caution": "Some of these results are doubtful; see the notes after them.", "structure": {"cell": {"a": 3.799, "c": 21.958}, "sites": [["Ge", "1a", 0, 0, 0], ["As", "2d", "1/3", "2/3", 0.1562], ["As", "2d", "1/3", "2/3", 0.4207], ["Se", "1b", 0, 0, 0.5], ["Se", "2c", 0, 0, 0.2211], ["Se", "2d", "1/3", "2/3", 0.6451], ["Se", "2d", "1/3", "2/3", 0.9245]], "relaxed_in": "r²SCAN+rVV10", "before_relaxation": {"source": "a calculated one from the Alexandria database", "space_group": "P-3m1", "cell": {"a": 3.841, "c": 22.973}, "sites": [["Ge", "1a", 0, 0, 0], ["As", "2d", "1/3", "2/3", 0.151], ["As", "2d", "1/3", "2/3", 0.4236], ["Se", "1b", 0, 0, 0.5], ["Se", "2c", 0, 0, 0.2134], ["Se", "2d", "1/3", "2/3", 0.6398], ["Se", "2d", "1/3", "2/3", 0.9265]]}}, "values": {"formation_energy_eV_per_atom": -0.111, "energy_above_hull_meV_per_atom": 59, "cohesive_energy_eV_per_atom": 3.05, "band_gap_eV": 0.53, "gap_is_direct": true, "least_direct_gap_eV": 0.53, "density_g_per_cm3": 5.6, "volume_Å3_per_atom": 22.88, "magnetic_order": "none", "dimensions_of_bonding": 2, "is_polar": false, "nearest_neighbours_Å": {"As–Se": 2.62, "Ge–Se": 2.75}, "neighbours": {"Ge": "6 Se at 2.75 Å [GeSe₆ octahedron]", "As1 and As2": "6 Se at 2.62 to 2.82 Å [AsSe₆ octahedron, angles 85 to 93°]", "Se1": "6 As at 2.80 Å", "Se2 and Se3": "3 As at 2.62 to 2.63 Å", "Se4": "3 Ge at 2.75 Å and 3 As at 2.82 Å"}, "shortest_distances_of_other_pairs_Å": {"Ge–Ge": 3.8}, "lowest_mixture_of_other_formulas": [{"formula": "As2Se3", "space_group": "P2_1/c", "share_of_atoms": 0.694, "formation_energy_eV_per_atom": -0.137, "structure_is_from": "the Materials Project"}, {"formula": "GeSe2", "space_group": "I-42d", "share_of_atoms": 0.25, "formation_energy_eV_per_atom": -0.301, "structure_is_from": "the Materials Project"}, {"formula": "As", "share_of_atoms": 0.056}], "energy_above_that_mixture_meV_per_atom": 59}, "notes_on_the_results": {"notes": ["With a gap as narrow as this crystal's, r²SCAN+rVV10 can put the wrong valley lowest, as it does in Ge.", "Through its 6 Se, Ge shares edges with 6 Ge and 6 As, and corners with 6 As. Through its 6 Se, As1 shares edges with 3 Ge and 6 As, and corners with 3 Ge. Through its 6 Se, As2 shares edges with 9 As, and corners with 3 As (As–Se–As 180°).", "The strongest bonds, judged by their lengths, form layers, and the shortest contact between those is Se–Se at 3.67 Å.", "No moments survive from a start with parallel spins.", "The band gap is direct, at A. The valence bands are as high at a point near k = (0.24, 0, 0.11), to within 0.01 eV. Here k is in the reciprocal axes of the conventional cell.", "At its size, the gap in r²SCAN+rVV10 is typically 20 to 40% too narrow, by our tests, and can be under half the real one."]}, "run_times": {"relaxation_and_ground_state": ["The learned potential PET-MAD, first guess at the structure, which DFT may not use (12 atoms): 13 s on 4 vCPUs (AMD EPYC).", "r²SCAN+rVV10 single point (12 atoms, 36 k-points, spin-polarised): 10 s on 4 vCPUs (Intel Xeon 6975P-C).", "r²SCAN+rVV10 relaxation (12 atoms, 144 k-points, 7 steps): 10 s on 16 vCPUs (AMD EPYC).", "r²SCAN+rVV10 relaxation (12 atoms, 200 k-points, 2 steps): 13 s on 4 vCPUs (AMD EPYC 9R45).", "r²SCAN+rVV10 single point with band energies, 2 runs (12 atoms, 144 k-points): 20 s (bands at 15 k-points) and 25 s (bands at 60 k-points) on 4 vCPUs (Intel Xeon).", "Together these used 8.1 vCPU-minutes."]}}